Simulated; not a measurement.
{"formula": "Mg3InGa7", "space_group": "Cmcm", "property": "relaxed structure and formation energy", "method": {"name": "r²SCAN", "program": "dft", "known_error": "On alloys and other crystals with few anions or none in our tests, it missed measured formation enthalpies by 0.05 eV per atom and volumes by 1.5% on average. Its competing phases and elements may have used any of our builds. Put on one zero, their energies agreed within 0.13 meV per atom in nine of ten, but about one magnetic run in fifty ended in another state."}, "notes": ["The hull is built from a list of measured and predicted phases of these elements, in the same method. Most of those were relaxed by a learned potential and then loosely by DFT, which in a few left the potential's cell as it was.", "The states at the Fermi level are averaged over about 0.1 eV.", "A label such as Mg1 counts that element's sites, in the structure's order.", "The formation energy is relative to hcp Mg, tetragonal In and α-Ga.", "Our list of phases has no other structure of this formula, so none was compared."], "caution": "Some of these results are doubtful; see the notes after them.", "structure": {"cell": {"a": 4.105, "b": 19.721, "c": 10.88}, "sites": [["Mg", "4c", 0, 0.2077, 0.25], ["Mg", "8f", 0, 0.0685, 0.5983], ["In", "4c", 0, 0.0639, 0.25], ["Ga", "4c", 0, 0.3571, 0.25], ["Ga", "8f", 0, 0.2158, 0.6204], ["Ga", "8f", 0, 0.3336, 0.5137], ["Ga", "8f", 0, 0.457, 0.5854]], "relaxed_in": "r²SCAN", "before_relaxation": {"source": "a calculated one from the Alexandria database", "space_group": "Cmcm", "cell": {"a": 4.344, "b": 20.516, "c": 10.015}, "sites": [["Mg", "4c", 0, 0.232, 0.25], ["Mg", "8f", 0, 0.0672, 0.5841], ["In", "4c", 0, 0.0929, 0.25], ["Ga", "4c", 0, 0.3764, 0.25], ["Ga", "8f", 0, 0.2071, 0.6025], ["Ga", "8f", 0, 0.3374, 0.5435], ["Ga", "8f", 0, 0.4682, 0.6119]]}}, "values": {"formation_energy_eV_per_atom": -0.026, "energy_above_hull_meV_per_atom": 103, "cohesive_energy_eV_per_atom": 2.52, "band_gap_eV": 0.0, "states_at_fermi_level_per_eV_per_atom": 0.29, "unenhanced_sommerfeld_coefficient_mJ_per_K2_per_mol_of_atoms": 0.67, "density_g_per_cm3": 5.1, "volume_Å3_per_atom": 20.02, "magnetic_order": "none", "dimensions_of_bonding": 3, "is_polar": false, "nearest_neighbours_Å": {"Ga–Ga": 2.51, "In–Ga": 2.76, "Mg–In": 2.84, "Mg–Ga": 2.91}, "neighbours": {"Mg1": "1 In at 2.84 Å and 9 Ga (4 at 2.91, 1 at 2.95 and 4 at 3.39 Å)", "Mg2": "9 Ga at 2.91 to 3.07 Å, 1 In at 3.09 Å and 2 Mg at 3.30 and 3.45 Å", "In": "4 Ga at 2.76 Å and 3 Mg (1 at 2.84 and 2 at 3.09 Å)", "Ga1": "6 Ga (4 at 2.87 and 2 at 2.91 Å) and 5 Mg (1 at 2.95 and 4 at 3.02 Å)", "Ga2": "6 Ga at 2.60 to 2.87 Å and 3 Mg at 2.91 Å", "Ga3": "5 Ga at 2.56 to 2.91 Å and 4 Mg (2 at 3.07 and 2 at 3.39 Å)", "Ga4": "2 Ga at 2.51 and 2.56 Å, 2 In at 2.76 Å and 4 Mg (2 at 2.91 and 2 at 3.01 Å)"}, "lowest_mixture_of_other_formulas": [{"formula": "Mg2Ga5", "space_group": "I4/mmm", "share_of_atoms": 0.849, "formation_energy_eV_per_atom": -0.137, "structure_is_from": "the Materials Project"}, {"formula": "MgInGa", "space_group": "F-43m", "share_of_atoms": 0.091, "formation_energy_eV_per_atom": -0.144, "structure_is_from": "Alexandria"}, {"formula": "In", "share_of_atoms": 0.061}], "energy_above_that_mixture_meV_per_atom": 103}, "notes_on_the_results": {"notes": ["DFT reaches this structure both by itself and after a learned potential has taken the relaxation's first steps. No distortion of lower symmetry was looked for, except any that an order of spins or orbitals brings, so the crystal may be unstable against one.", "The crystal's relaxation moved far from the starting structure.", "No moments survive from a start with parallel spins."]}, "run_times": {"relaxation_and_ground_state": ["The learned potential PET-MAD, first guess at the structure, which DFT may not use (22 atoms): 12 s on 4 vCPUs (Intel Xeon).", "r²SCAN single point, 3 runs (22 atoms): from 42 s (80 k-points, light settings) to 63 s (24 k-points, spin-polarised) on 4 vCPUs (Intel Xeon), summing to 2.6 min.", "r²SCAN single point, 2 runs (22 atoms): 10 s (240 k-points) and 23 s (80 k-points, spin-polarised, light settings) on 16 vCPUs.", "r²SCAN relaxation, 5 runs (22 atoms): from 16 s (40 k-points, 5 steps) to 43 s (240 k-points, 5 steps) on 16 vCPUs (Intel Xeon), summing to 2.4 min.", "r²SCAN single point with band energies (22 atoms, 120 k-points, bands at 118 k-points): 30 s on 16 vCPUs (Intel Xeon).", "Together these used 67 vCPU-minutes."]}}